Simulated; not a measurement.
{"formula": "Fr6Po2O", "space_group": "P-3m1", "property": "electric field gradients and quadrupole couplings", "method": {"name": "r²SCAN+rVV10", "program": "dft", "known_error": "In our tests on 74 crystals, 83 quadrupole couplings of various elements lay typically 10% from the measured ones, and within 25% four times in five, though small ones can be far off."}, "notes": ["The gradients are for atoms at rest. Vzz is the tensor's principal value of largest size. A coupling is the size of eQVzz/h, for the isotope's tabulated quadrupole moment Q (Stone, IAEA, INDC(NDS)-0833, 2021).", "Spin–orbit coupling is left out, which can move the gradients at and beside Po. In our tests it moved some heavy elements' by next to nothing, and Bi's in Bi₂Se₃ by over half.", "We haven't compared a gradient at Fr and Po with measurement, so the known error doesn't cover it.", "The remaining notes are on the crystal's structure and ground state.", "Nearly all the compounds of Fr and Po from which the hull is built are copies of like elements' compounds, so a missing competing phase is likelier than usual.", "Without spin–orbit coupling, the gap in r²SCAN+rVV10 of a compound of Pb, Bi or Po can be far wider than the real one, as it is in PbTe and Bi₂Te₃.", "With spin–orbit coupling a gap in r²SCAN+rVV10 is usually too narrow, so it needn't be nearer the real one than the gap without."], "caution": "Some of these results are doubtful; see the notes after them.", "structure": {"cell": {"a": 8.371, "c": 6.764}, "sites": [["Fr", "6i", 0.1688, 0.8312, 0.2347], ["Po", "2d", "1/3", "2/3", 0.7581], ["O", "1a", 0, 0, 0]], "relaxed_in": "r²SCAN+rVV10", "starting_structure": "a guess, made by putting other elements into another crystal's structure, with its cell estimated from like compounds, by learned potentials and a fit to DFT's volumes"}, "values": {"sites": {"Fr": {"Vzz_1e21_V_per_m2": 24.7, "asymmetry": 0.95}, "Po": {"Vzz_1e21_V_per_m2": -0.9, "asymmetry": 0.0}, "O": {"Vzz_1e21_V_per_m2": 1.24, "asymmetry": 0.0, "Vzz_axis": "along c", "isotope": "17O", "quadrupole_coupling_size_MHz": 0.769, "highest_NQR_line_MHz": 0.231}}}, "ground_state": {"method": "r²SCAN+rVV10", "program": "dft", "energy_above_hull_meV_per_atom": 0, "magnetic_order": "none"}, "notes_on_the_results": {"notes": ["By Löwdin's projections, O's p orbital along the axis of Vzz holds 1.80 electrons, and the two across it 1.82 each on average. These counts move charge from anions to cations, so they compare only between sites with like neighbours, and to about 0.03 electron. In our tests an imbalance of under 0.2 electron followed the gradient poorly.", "Where the asymmetry is near 1, Vzz's sign and axis say little."]}, "run_times": {"this_property": ["r²SCAN+rVV10 single point with electric field gradients (9 atoms, 150 k-points): 64 s on 4 vCPUs (Intel Xeon).", "r²SCAN+rVV10 single point (9 atoms, 150 k-points): 79 s on 4 vCPUs (Intel Xeon).", "Together these used 9.5 vCPU-minutes."]}}